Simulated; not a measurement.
{"formula": "Ag2ZnSiSe4", "space_group": "I-4", "property": "surface energy and band edges", "of": {"face": "(1 0 1)", "terminations": ["half a plane of Ag, with Se at 0.89 Å beneath it as cut", "half a plane of Ag, with Se at 0.75 Å beneath it as cut"]}, "method": {"name": "r²SCAN on a slab", "program": "dft"}, "notes": ["The cut leaves half of one plane on each side, and a face that ends in a whole plane can have very different values.", "The cut breaks 8.1 Ag–Se (2.64 to 2.69 Å) and 2.7 Zn–Se (2.45 Å) bonds per nm², for the two new faces together.", "The slab's two sides differ, so its energy and stress are their means, and any pair of numbers is in the order of the terminations.", "The slab is bare and stoichiometric. A learned potential (PET-OMat) chose its cut.", "The remaining notes are on the crystal's structure and ground state.", "r²SCAN puts Cu's and Ag's filled d levels too high, so such a compound's gap is typically 0.6 to 1.1 eV too narrow, and can close."], "caution": "Some of these results are doubtful; see the notes after them.", "values": {"mean_surface_energy_J_per_m2": null, "ionisation_energy_eV": null, "electron_affinity_eV": null}, "structure": {"cell": {"a": 5.981, "c": 10.79}, "sites": [["Ag", "2a", 0, 0, 0], ["Ag", "2c", 0, 0.5, 0.25], ["Zn", "2b", 0, 0, 0.5], ["Si", "2d", 0, 0.5, 0.75], ["Se", "8g", 0.2096, 0.2645, 0.6295]], "relaxed_in": "r²SCAN", "starting_structure": "a calculated one, made by putting other elements into a structure from the Materials Project or the Crystallography Open Database and relaxing it with the learned potential PET-OMat", "slab": {"atoms": 64, "thickness_A": 20.9, "surface_cell": {"a": 6.85, "b": 10.89, "gamma": 98.6}}}, "ground_state": {"method": "r²SCAN", "program": "dft", "energy_above_hull_meV_per_atom": 6, "magnetic_order": "none"}, "notes_on_the_results": {"notes": ["As cut, the slab has an electric field inside, from a polar cut or from charge that passes between its sides, and it wasn't relaxed. Another termination of this face needn't have one. Such a field tilts a slab's levels, and makes its energy depend on its thickness. So its figures are unreliable, and none is given as a value."], "on_the_method": {"known_error": "None applies, since it gives no value."}}, "run_times": {"this_property": ["The learned potential PET-OMat, first guess at the structure, which DFT may not use (8 atoms): 14 s on 4 vCPUs (AMD EPYC).", "The learned potential PET-OMat, screening and relaxations of candidate slabs, 5 runs (at most 128 atoms): from 61 s (1 face) to 5.6 min (14 faces) on 16 vCPUs, summing to 10 min.", "r²SCAN single point, 27 runs: from 24 s (48 atoms, 4 k-points, cell with vacuum) to 8.4 min (96 atoms, 28 k-points, cell with vacuum) on 16 vCPUs (AMD EPYC), summing to 48 min.", "r²SCAN single point, 9 runs: from 11 s (8 atoms, 54 k-points) to 34 s (16 atoms, 48 k-points) on 4 vCPUs (AMD EPYC), summing to 3.0 min.", "r²SCAN relaxation in a fixed cell, 4 runs (cell with vacuum): from 41 s (32 atoms, 6 k-points, 7 steps) to 97 s (80 atoms, 4 k-points, 6 steps) on 16 vCPUs (AMD EPYC), summing to 4.9 min.", "r²SCAN single point with band energies, 2 runs (cell with vacuum): 1.9 min (48 atoms, 9 k-points, bands at 20 k-points) and 3.2 min (80 atoms, 6 k-points, bands at 14 k-points) on 16 vCPUs (AMD EPYC).", "r²SCAN single point with band energies, 2 runs (8 atoms, bands at 1 k-point): 7 s (32 k-points) and 10 s (75 k-points) on 4 vCPUs (AMD EPYC).", "HSE06 single point with band energies (8 atoms, 75 k-points, bands at 2 k-points): 37 s on 16 vCPUs (AMD EPYC).", "HSE06 single point (48 atoms, 4 k-points, cell with vacuum): 64 min on 16 vCPUs (AMD EPYC).", "Together these used 36 vCPU-hours.", "These runs were for 9 cuts of its faces together."]}}